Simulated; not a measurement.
{"material": "amorphous Zn₀.₇Zr₀.₃O₀.₇₉N₀.₃₄ on GaN", "family": "amorphous insulators on GaN and silicon carbide", "design": {"channel": "GaN", "host": "Zn", "guest": "Zr", "share": 0.3, "nitrogen": 0.3}, "what": "one periodic stack of amorphous Zn₀.₇Zr₀.₃O₀.₇₉N₀.₃₄ and GaN(0001), with two interfaces", "formula": "Ga120Zn44Zr19H18N144O55", "method": "Quenched from the melt with the learned potential PET-MAD, and partly relaxed in r²SCAN with the channel's inner planes held. The barriers use this stack's line-up, HSE06 edges for the channel, and dielectric-dependent PBE0 edges for the vibrating glass. The channel is two mirrored halves, whose backs are capped with hydrogen and face each other across a gap.", "check_against_measurements": {"summary": "Barriers for holes were compared with 18 photoemission values from three groups, mostly of simple oxides on GaN. A change of insulator within one group's values was 0.63 eV off, against 1.03 eV for predicting no change, but among the metal oxides alone it was hardly better than predicting no change. Barriers for electrons failed the same check (1.6 eV off, no better than no change), and oxynitrides, the interface's own dipole and the other properties are unchecked.", "properties": {"barrier for holes": {"bar": "missed, with an error in a change of 0.63 eV, where 0.5 was allowed and predicting no change gives 1.03", "least_change_taken_as_resolved": "0.65 eV"}}, "failed": {"barrier for electrons": "an error in a change of 1.63 eV, against a bar of 0.50 and 1.60 for predicting no change"}}, "known_limit": "Against 12 measured cases on GaN and SiC, ten of this method's conduction edges were within about 0.8 eV, as often high as low. MgO's was about 3 eV too low, and that of an oxide of Al and Ti 1.5 eV too high. So a change in the barrier for electrons between insulators was no better than predicting none.", "caveats": ["By our own rule, a cell is partly crystallised if its cations' strongest Bragg peak is over half a perfect crystal's. Glassy ones have 0.15 to 0.4 of it, and some lie between.", "The hybrid's gaps of these glasses can miss those of real films by about 2 eV either way. Silica's is 9.9 eV against a measured 8.9 (Afanas'ev and Stesmans, 2000), and MgO's barriers on GaN are 2.3 eV for holes and 0.1 for electrons, against a measured 1.2 and 2.8 (Supardan and colleagues, 2019)."], "against_photoemission": "This very pair wasn't compared. In the check's ZnO on GaN, the barrier for holes is 0.71 eV below one group's measured value. Nitrogen moves the valence edge, and this design may miss by another amount.", "quench_ps": 13.8, "partly_crystallised": false, "strongest_bragg_peak_of_the_cations": 0.248, "barriers_ev": {"electrons": -0.079, "holes": 0.057}, "r2scan_gap_at_one_k_point_ev": 1.496, "largest_force_left_ev_angstrom": 0.125, "structure_from_learned_potential": {"lattice_angstrom": [[9.567, 5.524, 0.0], [-9.567, 5.524, 0.0], [0.0, 0.0, 49.079]], "sites_fractional": [["Ga", 0.0067, 0.5021, 0.571], ["Ga", 0.1734, 0.8374, 0.5734], ["Ga", 0.0073, 0.008, 0.5703], ["Ga", 0.1745, 0.3364, 0.5739], ["Ga", 0.3385, 0.6697, 0.571], ["Ga", 0.3415, 0.1719, 0.5756], ["Ga", 0.5087, 0.5022, 0.5713], ["Ga", 0.6725, 0.8386, 0.5731], ["Ga", 0.5034, 0.0044, 0.5703], ["Ga", 0.6721, 0.3364, 0.5692], ["Ga", 0.8401, 0.6753, 0.5688], ["Ga", 0.8419, 0.1731, 0.5714], ["N", 0.1712, 0.6702, 0.5585], ["N", 0.3368, 0.0055, 0.5592], ["N", 0.1765, 0.1725, 0.5596], ["N", 0.34, 0.5019, 0.5593], ["N", 0.5059, 0.8372, 0.5588], ["N", 0.5031, 0.3335, 0.5583], ["N", 0.6706, 0.6721, 0.5584], ["N", 0.8378, 0.0043, 0.5586], ["N", 0.6738, 0.1696, 0.5581], ["N", 0.8404, 0.5062, 0.5584], ["N", 0.0082, 0.8406, 0.5583], ["N", 0.0087, 0.3364, 0.5587], ["Ga", 0.1673, 0.6677, 0.5189], ["Ga", 0.3331, 0.0012, 0.5194], ["Ga", 0.1692, 0.1683, 0.5195], ["Ga", 0.3336, 0.4997, 0.5192], ["Ga", 0.5009, 0.8336, 0.5189], ["Ga", 0.4989, 0.3323, 0.5188], ["Ga", 0.6663, 0.6674, 0.5186], ["Ga", 0.8335, 0.0002, 0.5189], ["Ga", 0.6677, 0.1665, 0.5184], ["Ga", 0.8346, 0.5008, 0.5184], ["Ga", 0.0022, 0.8349, 0.5186], ["Ga", 0.0016, 0.3335, 0.5189], ["N", 0.0, 0.5, 0.5057], ["N", 0.1667, 0.8333, 0.5057], ["N", 0.0, 0.0, 0.5057], ["N", 0.1667, 0.3333, 0.5057], ["N", 0.3333, 0.6667, 0.5057], ["N", 0.3333, 0.1667, 0.5057], ["N", 0.5, 0.5, 0.5057], ["N", 0.6667, 0.8333, 0.5057], ["N", 0.5, 0.0, 0.5057], ["N", 0.6667, 0.3333, 0.5057], ["N", 0.8333, 0.6667, 0.5057], ["N", 0.8333, 0.1667, 0.5057], ["Ga", 0.0, 0.5, 0.4658], ["Ga", 0.1667, 0.8333, 0.4658], ["Ga", 0.0, 0.0, 0.4658], ["Ga", 0.1667, 0.3333, 0.4658], ["Ga", 0.3333, 0.6667, 0.4658], ["Ga", 0.3333, 0.1667, 0.4658], ["Ga", 0.5, 0.5, 0.4658], ["Ga", 0.6667, 0.8333, 0.4658], ["Ga", 0.5, 0.0, 0.4658], ["Ga", 0.6667, 0.3333, 0.4658], ["Ga", 0.8333, 0.6667, 0.4658], ["Ga", 0.8333, 0.1667, 0.4658], ["N", 0.1667, 0.6667, 0.4528], ["N", 0.3333, 1.0, 0.4528], ["N", 0.1667, 0.1667, 0.4528], ["N", 0.3333, 0.5, 0.4528], ["N", 0.5, 0.8333, 0.4528], ["N", 0.5, 0.3333, 0.4528], ["N", 0.6667, 0.6667, 0.4528], ["N", 0.8333, 1.0, 0.4528], ["N", 0.6667, 0.1667, 0.4528], ["N", 0.8333, 0.5, 0.4528], ["N", 0.0, 0.8333, 0.4528], ["N", 1.0, 0.3333, 0.4528], ["Ga", 0.1667, 0.6667, 0.4129], ["Ga", 0.3333, 1.0, 0.4129], ["Ga", 0.1667, 0.1667, 0.4129], ["Ga", 0.3333, 0.5, 0.4129], ["Ga", 0.5, 0.8333, 0.4129], ["Ga", 0.5, 0.3333, 0.4129], ["Ga", 0.6667, 0.6667, 0.4129], ["Ga", 0.8333, 1.0, 0.4129], ["Ga", 0.6667, 0.1667, 0.4129], ["Ga", 0.8333, 0.5, 0.4129], ["Ga", 0.0, 0.8333, 0.4129], ["Ga", 1.0, 0.3333, 0.4129], ["N", 0.0, 0.5, 0.3999], ["N", 0.1667, 0.8333, 0.3999], ["N", 0.0, 0.0, 0.3999], ["N", 0.1667, 0.3333, 0.3999], ["N", 0.3333, 0.6667, 0.3999], ["N", 0.3333, 0.1667, 0.3999], ["N", 0.5, 0.5, 0.3999], ["N", 0.6667, 0.8333, 0.3999], ["N", 0.5, 0.0, 0.3999], ["N", 0.6667, 0.3333, 0.3999], ["N", 0.8333, 0.6667, 0.3999], ["N", 0.8333, 0.1667, 0.3999], ["Ga", 0.0, 0.5, 0.36], ["Ga", 0.1667, 0.8333, 0.36], ["Ga", 0.0, 0.0, 0.36], ["Ga", 0.1667, 0.3333, 0.36], ["Ga", 0.3333, 0.6667, 0.36], ["Ga", 0.3333, 0.1667, 0.36], ["Ga", 0.5, 0.5, 0.36], ["Ga", 0.6667, 0.8333, 0.36], ["Ga", 0.5, 0.0, 0.36], ["Ga", 0.6667, 0.3333, 0.36], ["Ga", 0.8333, 0.6667, 0.36], ["Ga", 0.8333, 0.1667, 0.36], ["N", 0.1667, 0.6667, 0.347], ["N", 0.3333, 1.0, 0.347], ["N", 0.1667, 0.1667, 0.347], ["N", 0.3333, 0.5, 0.347], ["N", 0.5, 0.8333, 0.347], ["N", 0.5, 0.3333, 0.347], ["N", 0.6667, 0.6667, 0.347], ["N", 0.8333, 1.0, 0.347], ["N", 0.6667, 0.1667, 0.347], ["N", 0.8333, 0.5, 0.347], ["N", 0.0, 0.8333, 0.347], ["N", 1.0, 0.3333, 0.347], ["H", 0.3333, 1.0, 0.3262], ["H", 0.1667, 0.1667, 0.3262], ["H", 0.3333, 0.5, 0.3262], ["H", 0.5, 0.8333, 0.3262], ["H", 0.6667, 0.6667, 0.3262], ["H", 0.6667, 0.1667, 0.3262], ["H", 0.8333, 0.5, 0.3262], ["H", 0.0, 0.8333, 0.3262], ["H", 1.0, 0.3333, 0.3262], ["Ga", 0.9984, 0.5024, 0.9994], ["Ga", 0.1636, 0.8472, 0.0007], ["Ga", 0.0138, 0.9908, 0.9996], ["Ga", 0.1631, 0.3279, 0.9983], ["Ga", 0.3362, 0.6704, 0.9978], ["Ga", 0.3252, 0.1551, 0.9981], ["Ga", 0.4966, 0.4933, 0.0075], ["Ga", 0.6665, 0.8297, 0.0004], ["Ga", 0.5044, 0.0003, 0.9996], ["Ga", 0.6673, 0.3285, 0.0026], ["Ga", 0.8343, 0.6633, 0.0017], ["Ga", 0.8372, 0.1618, 0.9978], ["N", 0.1686, 0.6728, 0.0109], ["N", 0.3412, 0.0018, 0.0134], ["N", 0.1686, 0.1686, 0.0132], ["N", 0.3306, 0.4994, 0.0122], ["N", 0.5008, 0.832, 0.0126], ["N", 0.498, 0.3272, 0.014], ["N", 0.6649, 0.662, 0.0132], ["N", 0.8405, 0.9951, 0.0113], ["N", 0.6724, 0.1625, 0.0132], ["N", 0.8327, 0.4972, 0.0138], ["N", 0.9914, 0.8221, 0.0168], ["N", 0.9991, 0.3333, 0.0118], ["Ga", 0.1668, 0.6681, 0.0518], ["Ga", 0.3348, 0.0007, 0.0529], ["Ga", 0.1673, 0.1671, 0.0526], ["Ga", 0.3305, 0.4999, 0.0531], ["Ga", 0.4994, 0.8332, 0.0526], ["Ga", 0.4993, 0.3303, 0.0538], ["Ga", 0.6685, 0.668, 0.0538], ["Ga", 0.8355, 0.0001, 0.052], ["Ga", 0.6678, 0.1652, 0.0529], ["Ga", 0.8342, 0.5002, 0.0533], ["Ga", 0.9994, 0.8326, 0.0547], ["Ga", 0.9993, 0.3329, 0.0521], ["N", 0.0, 0.5, 0.066], ["N", 0.1667, 0.8333, 0.066], ["N", 0.0, 0.0, 0.066], ["N", 0.1667, 0.3333, 0.066], ["N", 0.3333, 0.6667, 0.066], ["N", 0.3333, 0.1667, 0.066], ["N", 0.5, 0.5, 0.066], ["N", 0.6667, 0.8333, 0.066], ["N", 0.5, 0.0, 0.066], ["N", 0.6667, 0.3333, 0.066], ["N", 0.8333, 0.6667, 0.066], ["N", 0.8333, 0.1667, 0.066], ["Ga", 0.0, 0.5, 0.1058], ["Ga", 0.1667, 0.8333, 0.1058], ["Ga", 0.0, 0.0, 0.1058], ["Ga", 0.1667, 0.3333, 0.1058], ["Ga", 0.3333, 0.6667, 0.1058], ["Ga", 0.3333, 0.1667, 0.1058], ["Ga", 0.5, 0.5, 0.1058], ["Ga", 0.6667, 0.8333, 0.1058], ["Ga", 0.5, 0.0, 0.1058], ["Ga", 0.6667, 0.3333, 0.1058], ["Ga", 0.8333, 0.6667, 0.1058], ["Ga", 0.8333, 0.1667, 0.1058], ["N", 0.1667, 0.6667, 0.1189], ["N", 0.3333, 1.0, 0.1189], ["N", 0.1667, 0.1667, 0.1189], ["N", 0.3333, 0.5, 0.1189], ["N", 0.5, 0.8333, 0.1189], ["N", 0.5, 0.3333, 0.1189], ["N", 0.6667, 0.6667, 0.1189], ["N", 0.8333, 1.0, 0.1189], ["N", 0.6667, 0.1667, 0.1189], ["N", 0.8333, 0.5, 0.1189], ["N", 0.0, 0.8333, 0.1189], ["N", 1.0, 0.3333, 0.1189], ["Ga", 0.1667, 0.6667, 0.1588], ["Ga", 0.3333, 1.0, 0.1588], ["Ga", 0.1667, 0.1667, 0.1588], ["Ga", 0.3333, 0.5, 0.1588], ["Ga", 0.5, 0.8333, 0.1588], ["Ga", 0.5, 0.3333, 0.1588], ["Ga", 0.6667, 0.6667, 0.1588], ["Ga", 0.8333, 1.0, 0.1588], ["Ga", 0.6667, 0.1667, 0.1588], ["Ga", 0.8333, 0.5, 0.1588], ["Ga", 0.0, 0.8333, 0.1588], ["Ga", 1.0, 0.3333, 0.1588], ["N", 0.0, 0.5, 0.1718], ["N", 0.1667, 0.8333, 0.1718], ["N", 0.0, 0.0, 0.1718], ["N", 0.1667, 0.3333, 0.1718], ["N", 0.3333, 0.6667, 0.1718], ["N", 0.3333, 0.1667, 0.1718], ["N", 0.5, 0.5, 0.1718], ["N", 0.6667, 0.8333, 0.1718], ["N", 0.5, 0.0, 0.1718], ["N", 0.6667, 0.3333, 0.1718], ["N", 0.8333, 0.6667, 0.1718], ["N", 0.8333, 0.1667, 0.1718], ["Ga", 0.0, 0.5, 0.2117], ["Ga", 0.1667, 0.8333, 0.2117], ["Ga", 0.0, 0.0, 0.2117], ["Ga", 0.1667, 0.3333, 0.2117], ["Ga", 0.3333, 0.6667, 0.2117], ["Ga", 0.3333, 0.1667, 0.2117], ["Ga", 0.5, 0.5, 0.2117], ["Ga", 0.6667, 0.8333, 0.2117], ["Ga", 0.5, 0.0, 0.2117], ["Ga", 0.6667, 0.3333, 0.2117], ["Ga", 0.8333, 0.6667, 0.2117], ["Ga", 0.8333, 0.1667, 0.2117], ["N", 0.1667, 0.6667, 0.2247], ["N", 0.3333, 1.0, 0.2247], ["N", 0.1667, 0.1667, 0.2247], ["N", 0.3333, 0.5, 0.2247], ["N", 0.5, 0.8333, 0.2247], ["N", 0.5, 0.3333, 0.2247], ["N", 0.6667, 0.6667, 0.2247], ["N", 0.8333, 1.0, 0.2247], ["N", 0.6667, 0.1667, 0.2247], ["N", 0.8333, 0.5, 0.2247], ["N", 0.0, 0.8333, 0.2247], ["N", 1.0, 0.3333, 0.2247], ["H", 0.3333, 1.0, 0.2455], ["H", 0.1667, 0.1667, 0.2455], ["H", 0.3333, 0.5, 0.2455], ["H", 0.5, 0.8333, 0.2455], ["H", 0.6667, 0.6667, 0.2455], ["H", 0.6667, 0.1667, 0.2455], ["H", 0.8333, 0.5, 0.2455], ["H", 0.0, 0.8333, 0.2455], ["H", 1.0, 0.3333, 0.2455], ["O", 0.8313, 0.9324, 0.726], ["O", 0.1485, 0.3662, 0.7224], ["Zr", 0.8536, 0.5844, 0.7287], ["N", 0.6877, 0.8537, 0.6125], ["O", 0.7426, 0.6686, 0.7517], ["O", 0.5079, 0.0131, 0.6083], ["Zn", 0.7559, 0.7522, 0.9429], ["Zn", 0.5108, 0.73, 0.6306], ["Zn", 0.0093, 0.2596, 0.7974], ["O", 0.8484, 0.6719, 0.9632], ["N", 0.5047, 0.6751, 0.7102], ["O", 0.6954, 0.9216, 0.7902], ["N", 0.4396, 0.8337, 0.6578], ["Zn", 0.663, 0.3481, 0.6802], ["Zr", 0.5617, 0.4504, 0.8964], ["O", 0.0288, 0.7934, 0.9109], ["Zr", 0.9775, 0.9667, 0.6943], ["Zn", 0.0534, 0.8283, 0.9474], ["O", 0.358, 0.9595, 0.8703], ["Zn", 0.5397, 0.0092, 0.674], ["N", 0.8735, 0.545, 0.6502], ["N", 0.983, 0.2987, 0.8973], ["Zn", 0.6331, 0.8691, 0.7145], ["O", 0.7787, 0.7973, 0.6691], ["N", 0.1358, 0.9676, 0.9731], ["Zn", 0.1589, 0.2692, 0.7546], ["N", 0.9607, 0.1399, 0.6704], ["O", 0.523, 0.3248, 0.8597], ["Zn", 0.7085, 0.5115, 0.6231], ["O", 0.4022, 0.9947, 0.7499], ["Zr", 0.0246, 0.7161, 0.7999], ["O", 0.1063, 0.1334, 0.9147], ["O", 0.681, 0.3405, 0.6068], ["Zr", 0.2677, 0.7687, 0.8438], ["Zr", 0.396, 0.0544, 0.7905], ["O", 0.3008, 0.3055, 0.6739], ["Zn", 0.5225, 0.1805, 0.627], ["N", 0.6724, 0.2079, 0.6578], ["Zn", 0.8011, 0.1498, 0.6811], ["N", 0.6342, 0.1119, 0.9121], ["Zr", 0.5448, 0.1947, 0.9382], ["N", 0.7742, 0.499, 0.8119], ["Zn", 0.9858, 0.9405, 0.9056], ["O", 0.8431, 0.6949, 0.6075], ["Zn", 0.5761, 0.5446, 0.7295], ["O", 0.5864, 0.5894, 0.8641], ["Zn", 0.6728, 0.0169, 0.6214], ["N", 0.1831, 0.3384, 0.6135], ["O", 0.1002, 0.814, 0.8382], ["Zr", 0.785, 0.282, 0.8878], ["Zn", 0.8576, 0.6677, 0.6757], ["O", 0.3633, 0.2045, 0.8024], ["N", 0.6843, 0.5125, 0.6986], ["N", 0.5378, 0.8098, 0.9057], ["O", 0.0078, 0.0196, 0.6088], ["O", 0.61, 0.1669, 0.7808], ["Zn", 0.5998, 0.6231, 0.6808], ["O", 0.3268, 0.6557, 0.9598], ["Zr", 0.7871, 0.3713, 0.7832], ["Zn", 0.0065, 0.5222, 0.672], ["Zn", 0.1847, 0.008, 0.6273], ["O", 0.5305, 0.4911, 0.6091], ["Zn", 0.7293, 0.6196, 0.7891], ["O", 0.3726, 0.7005, 0.821], ["N", 0.3969, 0.3856, 0.7439], ["N", 0.1714, 0.1445, 0.8559], ["Zn", 0.4947, 0.9442, 0.8905], ["O", 0.8301, 0.1273, 0.96], ["Zr", 0.2798, 0.263, 0.9362], ["Zn", 0.3715, 0.662, 0.6789], ["Zn", 0.9883, 0.2237, 0.9351], ["O", 0.6803, 0.3317, 0.9654], ["Zn", 0.358, 0.5557, 0.7359], ["Zn", 0.1025, 0.5116, 0.7342], ["Zn", 0.1166, 0.3198, 0.6836], ["Zr", 0.3575, 0.3661, 0.6332], ["O", 0.7308, 0.3569, 0.7424], ["N", 0.3517, 0.1833, 0.6162], ["Zn", 0.1786, 0.5062, 0.6252], ["O", 0.995, 0.5122, 0.9609], ["O", 0.9578, 0.7718, 0.7089], ["Zn", 0.2213, 0.2395, 0.8217], ["Zr", 0.36, 0.1432, 0.8705], ["Zn", 0.6194, 0.4833, 0.8347], ["Zn", 0.2384, 0.554, 0.7967], ["Zn", 0.0109, 0.1844, 0.6306], ["Zn", 0.9063, 0.4467, 0.8346], ["Zn", 0.4351, 0.6524, 0.9293], ["O", 0.6622, 0.8898, 0.8454], ["N", 0.8587, 0.2728, 0.8095], ["O", 0.1698, 0.5084, 0.6666], ["O", 0.0437, 0.9343, 0.6575], ["Zn", 0.9268, 0.6746, 0.8807], ["O", 0.3921, 0.222, 0.963], ["Zr", 0.6809, 0.7868, 0.8804], ["N", 0.2093, 0.361, 0.7952], ["O", 0.5253, 0.0197, 0.9616], ["O", 0.1494, 0.0906, 0.7171], ["N", 0.6544, 0.0521, 0.7094], ["Zn", 0.0676, 0.4945, 0.8845], ["O", 0.9085, 0.8152, 0.7943], ["O", 0.007, 0.4926, 0.6091], ["Zn", 0.0773, 0.2146, 0.8792], ["O", 0.7048, 0.1608, 0.8557], ["Zr", 0.6634, 0.9724, 0.9367], ["Zr", 0.676, 0.0584, 0.8208], ["N", 0.2553, 0.6172, 0.7582], ["Zr", 0.8429, 0.9152, 0.7671], ["O", 0.3371, 0.6694, 0.6087], ["N", 0.4096, 0.2193, 0.9082], ["Zr", 0.8582, 0.8551, 0.6304], ["O", 0.9947, 0.1071, 0.7724], ["O", 0.212, 0.8617, 0.7863], ["O", 0.4574, 0.5662, 0.6535], ["O", 0.9467, 0.5731, 0.7668], ["Zn", 0.4063, 0.4032, 0.7836], ["O", 0.8101, 0.9269, 0.9169], ["Zr", 0.336, 0.2508, 0.7102], ["Zn", 0.3015, 0.8006, 0.7557], ["O", 0.6394, 0.805, 0.9631], ["O", 0.6952, 0.3859, 0.9147], ["Zn", 0.048, 0.9475, 0.8478], ["O", 0.5473, 0.5645, 0.8048], ["N", 0.1601, 0.3271, 0.9593], ["O", 0.4096, 0.4627, 0.9204], ["O", 0.0975, 0.5963, 0.8188], ["O", 0.8476, 0.1819, 0.6103], ["Zr", 0.5864, 0.1494, 0.734], ["Zn", 0.0175, 0.6701, 0.6246], ["Zn", 0.1516, 0.4939, 0.9525], ["N", 0.1722, 0.837, 0.6121], ["N", 0.8903, 0.4902, 0.8723], ["O", 0.483, 0.1972, 0.7063], ["Zn", 0.8301, 0.3382, 0.6288], ["O", 0.4647, 0.985, 0.8208], ["O", 0.9761, 0.5176, 0.7102], ["Zn", 0.3327, 0.8412, 0.6278], ["Zn", 0.5599, 0.7409, 0.8167], ["Zn", 0.8245, 0.497, 0.9464], ["O", 0.8884, 0.8356, 0.87], ["O", 0.2281, 0.6556, 0.8756], ["O", 0.6967, 0.6437, 0.9105]]}, "structure_after_r2scan": {"lattice_angstrom": [[9.567, 5.524, 0.0], [-9.567, 5.524, 0.0], [0.0, 0.0, 49.079]], "sites_fractional": [["Ga", 0.0032, 0.5004, 0.5706], ["Ga", 0.1686, 0.8348, 0.5732], ["Ga", 0.002, 0.005, 0.5705], ["Ga", 0.1691, 0.3332, 0.5739], ["Ga", 0.3339, 0.6674, 0.5711], ["Ga", 0.3367, 0.1688, 0.5754], ["Ga", 0.5039, 0.4996, 0.5716], ["Ga", 0.6672, 0.838, 0.5734], ["Ga", 0.4992, 0.0012, 0.5706], ["Ga", 0.6677, 0.3334, 0.5693], ["Ga", 0.8353, 0.6727, 0.5688], ["Ga", 0.8377, 0.171, 0.5717], ["N", 0.1678, 0.6685, 0.5582], ["N", 0.3332, 0.0032, 0.5591], ["N", 0.1718, 0.1696, 0.5595], ["N", 0.3357, 0.4994, 0.5594], ["N", 0.5012, 0.8347, 0.5587], ["N", 0.4994, 0.3317, 0.5583], ["N", 0.6658, 0.6704, 0.5587], ["N", 0.8337, 0.0026, 0.5586], ["N", 0.6698, 0.1669, 0.5581], ["N", 0.8361, 0.5039, 0.5583], ["N", 0.0034, 0.8382, 0.5582], ["N", 0.0045, 0.3341, 0.5586], ["Ga", 0.1671, 0.6676, 0.5189], ["Ga", 0.3328, 0.001, 0.5195], ["Ga", 0.1685, 0.1679, 0.5195], ["Ga", 0.3332, 0.4994, 0.5194], ["Ga", 0.5005, 0.8334, 0.519], ["Ga", 0.4985, 0.3322, 0.5189], ["Ga", 0.6656, 0.6674, 0.5188], ["Ga", 0.8329, 0.0001, 0.519], ["Ga", 0.6672, 0.1661, 0.5186], ["Ga", 0.8341, 0.5005, 0.5184], ["Ga", 0.0016, 0.8347, 0.5186], ["Ga", 0.0011, 0.3331, 0.5189], ["N", 0.0, 0.5, 0.5057], ["N", 0.1667, 0.8333, 0.5057], ["N", 0.0, 0.0, 0.5057], ["N", 0.1667, 0.3333, 0.5057], ["N", 0.3333, 0.6667, 0.5057], ["N", 0.3333, 0.1667, 0.5057], ["N", 0.5, 0.5, 0.5057], ["N", 0.6667, 0.8333, 0.5057], ["N", 0.5, 0.0, 0.5057], ["N", 0.6667, 0.3333, 0.5057], ["N", 0.8333, 0.6667, 0.5057], ["N", 0.8333, 0.1667, 0.5057], ["Ga", 0.0, 0.5, 0.4658], ["Ga", 0.1667, 0.8333, 0.4658], ["Ga", 0.0, 0.0, 0.4658], ["Ga", 0.1667, 0.3333, 0.4658], ["Ga", 0.3333, 0.6667, 0.4658], ["Ga", 0.3333, 0.1667, 0.4658], ["Ga", 0.5, 0.5, 0.4658], ["Ga", 0.6667, 0.8333, 0.4658], ["Ga", 0.5, 0.0, 0.4658], ["Ga", 0.6667, 0.3333, 0.4658], ["Ga", 0.8333, 0.6667, 0.4658], ["Ga", 0.8333, 0.1667, 0.4658], ["N", 0.1667, 0.6667, 0.4528], ["N", 0.3333, 1.0, 0.4528], ["N", 0.1667, 0.1667, 0.4528], ["N", 0.3333, 0.5, 0.4528], ["N", 0.5, 0.8333, 0.4528], ["N", 0.5, 0.3333, 0.4528], ["N", 0.6667, 0.6667, 0.4528], ["N", 0.8333, 1.0, 0.4528], ["N", 0.6667, 0.1667, 0.4528], ["N", 0.8333, 0.5, 0.4528], ["N", 0.0, 0.8333, 0.4528], ["N", 1.0, 0.3333, 0.4528], ["Ga", 0.1667, 0.6667, 0.4129], ["Ga", 0.3333, 1.0, 0.4129], ["Ga", 0.1667, 0.1667, 0.4129], ["Ga", 0.3333, 0.5, 0.4129], ["Ga", 0.5, 0.8333, 0.4129], ["Ga", 0.5, 0.3333, 0.4129], ["Ga", 0.6667, 0.6667, 0.4129], ["Ga", 0.8333, 1.0, 0.4129], ["Ga", 0.6667, 0.1667, 0.4129], ["Ga", 0.8333, 0.5, 0.4129], ["Ga", 0.0, 0.8333, 0.4129], ["Ga", 1.0, 0.3333, 0.4129], ["N", 0.0, 0.5, 0.3999], ["N", 0.1667, 0.8333, 0.3999], ["N", 0.0, 0.0, 0.3999], ["N", 0.1667, 0.3333, 0.3999], ["N", 0.3333, 0.6667, 0.3999], ["N", 0.3333, 0.1667, 0.3999], ["N", 0.5, 0.5, 0.3999], ["N", 0.6667, 0.8333, 0.3999], ["N", 0.5, 0.0, 0.3999], ["N", 0.6667, 0.3333, 0.3999], ["N", 0.8333, 0.6667, 0.3999], ["N", 0.8333, 0.1667, 0.3999], ["Ga", 0.0, 0.5, 0.36], ["Ga", 0.1667, 0.8333, 0.36], ["Ga", 0.0, 0.0, 0.36], ["Ga", 0.1667, 0.3333, 0.36], ["Ga", 0.3333, 0.6667, 0.36], ["Ga", 0.3333, 0.1667, 0.36], ["Ga", 0.5, 0.5, 0.36], ["Ga", 0.6667, 0.8333, 0.36], ["Ga", 0.5, 0.0, 0.36], ["Ga", 0.6667, 0.3333, 0.36], ["Ga", 0.8333, 0.6667, 0.36], ["Ga", 0.8333, 0.1667, 0.36], ["N", 0.1667, 0.6667, 0.347], ["N", 0.3333, 1.0, 0.347], ["N", 0.1667, 0.1667, 0.347], ["N", 0.3333, 0.5, 0.347], ["N", 0.5, 0.8333, 0.347], ["N", 0.5, 0.3333, 0.347], ["N", 0.6667, 0.6667, 0.347], ["N", 0.8333, 1.0, 0.347], ["N", 0.6667, 0.1667, 0.347], ["N", 0.8333, 0.5, 0.347], ["N", 0.0, 0.8333, 0.347], ["N", 1.0, 0.3333, 0.347], ["H", 0.3333, 1.0, 0.3262], ["H", 0.1667, 0.1667, 0.3262], ["H", 0.3333, 0.5, 0.3262], ["H", 0.5, 0.8333, 0.3262], ["H", 0.6667, 0.6667, 0.3262], ["H", 0.6667, 0.1667, 0.3262], ["H", 0.8333, 0.5, 0.3262], ["H", 0.0, 0.8333, 0.3262], ["H", 1.0, 0.3333, 0.3262], ["Ga", 0.9953, 0.5034, 0.9992], ["Ga", 0.1601, 0.846, 0.9995], ["Ga", 0.0118, 0.9886, 0.9985], ["Ga", 0.1596, 0.3274, 0.9979], ["Ga", 0.333, 0.6701, 0.9975], ["Ga", 0.3277, 0.1611, 0.999], ["Ga", 0.495, 0.495, 0.0071], ["Ga", 0.6626, 0.8308, 0.0003], ["Ga", 0.4996, 0.001, 0.9997], ["Ga", 0.6658, 0.3291, 0.0024], ["Ga", 0.8315, 0.6642, 0.0009], ["Ga", 0.8334, 0.1618, 0.9977], ["N", 0.1663, 0.673, 0.0109], ["N", 0.3361, 0.0022, 0.0133], ["N", 0.1658, 0.1669, 0.0128], ["N", 0.3281, 0.499, 0.0121], ["N", 0.497, 0.8328, 0.0127], ["N", 0.4977, 0.3295, 0.0142], ["N", 0.6632, 0.6637, 0.0131], ["N", 0.8386, 0.9955, 0.0109], ["N", 0.6692, 0.1627, 0.0133], ["N", 0.8303, 0.4984, 0.0137], ["N", 0.9893, 0.8217, 0.0165], ["N", 0.996, 0.3338, 0.0117], ["Ga", 0.1665, 0.6684, 0.0516], ["Ga", 0.3338, 0.0002, 0.0528], ["Ga", 0.1664, 0.1667, 0.0524], ["Ga", 0.3301, 0.4999, 0.0529], ["Ga", 0.4989, 0.8333, 0.0525], ["Ga", 0.4994, 0.3309, 0.0539], ["Ga", 0.6686, 0.6682, 0.0536], ["Ga", 0.8356, 0.0001, 0.0516], ["Ga", 0.6674, 0.1652, 0.0528], ["Ga", 0.834, 0.5007, 0.0531], ["Ga", 0.9992, 0.8326, 0.0543], ["Ga", 0.9988, 0.333, 0.0519], ["N", 0.0, 0.5, 0.066], ["N", 0.1667, 0.8333, 0.066], ["N", 0.0, 0.0, 0.066], ["N", 0.1667, 0.3333, 0.066], ["N", 0.3333, 0.6667, 0.066], ["N", 0.3333, 0.1667, 0.066], ["N", 0.5, 0.5, 0.066], ["N", 0.6667, 0.8333, 0.066], ["N", 0.5, 0.0, 0.066], ["N", 0.6667, 0.3333, 0.066], ["N", 0.8333, 0.6667, 0.066], ["N", 0.8333, 0.1667, 0.066], ["Ga", 0.0, 0.5, 0.1058], ["Ga", 0.1667, 0.8333, 0.1058], ["Ga", 0.0, 0.0, 0.1058], ["Ga", 0.1667, 0.3333, 0.1058], ["Ga", 0.3333, 0.6667, 0.1058], ["Ga", 0.3333, 0.1667, 0.1058], ["Ga", 0.5, 0.5, 0.1058], ["Ga", 0.6667, 0.8333, 0.1058], ["Ga", 0.5, 0.0, 0.1058], ["Ga", 0.6667, 0.3333, 0.1058], ["Ga", 0.8333, 0.6667, 0.1058], ["Ga", 0.8333, 0.1667, 0.1058], ["N", 0.1667, 0.6667, 0.1189], ["N", 0.3333, 1.0, 0.1189], ["N", 0.1667, 0.1667, 0.1189], ["N", 0.3333, 0.5, 0.1189], ["N", 0.5, 0.8333, 0.1189], ["N", 0.5, 0.3333, 0.1189], ["N", 0.6667, 0.6667, 0.1189], ["N", 0.8333, 1.0, 0.1189], ["N", 0.6667, 0.1667, 0.1189], ["N", 0.8333, 0.5, 0.1189], ["N", 0.0, 0.8333, 0.1189], ["N", 1.0, 0.3333, 0.1189], ["Ga", 0.1667, 0.6667, 0.1588], ["Ga", 0.3333, 1.0, 0.1588], ["Ga", 0.1667, 0.1667, 0.1588], ["Ga", 0.3333, 0.5, 0.1588], ["Ga", 0.5, 0.8333, 0.1588], ["Ga", 0.5, 0.3333, 0.1588], ["Ga", 0.6667, 0.6667, 0.1588], ["Ga", 0.8333, 1.0, 0.1588], ["Ga", 0.6667, 0.1667, 0.1588], ["Ga", 0.8333, 0.5, 0.1588], ["Ga", 0.0, 0.8333, 0.1588], ["Ga", 1.0, 0.3333, 0.1588], ["N", 0.0, 0.5, 0.1718], ["N", 0.1667, 0.8333, 0.1718], ["N", 0.0, 0.0, 0.1718], ["N", 0.1667, 0.3333, 0.1718], ["N", 0.3333, 0.6667, 0.1718], ["N", 0.3333, 0.1667, 0.1718], ["N", 0.5, 0.5, 0.1718], ["N", 0.6667, 0.8333, 0.1718], ["N", 0.5, 0.0, 0.1718], ["N", 0.6667, 0.3333, 0.1718], ["N", 0.8333, 0.6667, 0.1718], ["N", 0.8333, 0.1667, 0.1718], ["Ga", 0.0, 0.5, 0.2117], ["Ga", 0.1667, 0.8333, 0.2117], ["Ga", 0.0, 0.0, 0.2117], ["Ga", 0.1667, 0.3333, 0.2117], ["Ga", 0.3333, 0.6667, 0.2117], ["Ga", 0.3333, 0.1667, 0.2117], ["Ga", 0.5, 0.5, 0.2117], ["Ga", 0.6667, 0.8333, 0.2117], ["Ga", 0.5, 0.0, 0.2117], ["Ga", 0.6667, 0.3333, 0.2117], ["Ga", 0.8333, 0.6667, 0.2117], ["Ga", 0.8333, 0.1667, 0.2117], ["N", 0.1667, 0.6667, 0.2247], ["N", 0.3333, 1.0, 0.2247], ["N", 0.1667, 0.1667, 0.2247], ["N", 0.3333, 0.5, 0.2247], ["N", 0.5, 0.8333, 0.2247], ["N", 0.5, 0.3333, 0.2247], ["N", 0.6667, 0.6667, 0.2247], ["N", 0.8333, 1.0, 0.2247], ["N", 0.6667, 0.1667, 0.2247], ["N", 0.8333, 0.5, 0.2247], ["N", 0.0, 0.8333, 0.2247], ["N", 1.0, 0.3333, 0.2247], ["H", 0.3333, 1.0, 0.2455], ["H", 0.1667, 0.1667, 0.2455], ["H", 0.3333, 0.5, 0.2455], ["H", 0.5, 0.8333, 0.2455], ["H", 0.6667, 0.6667, 0.2455], ["H", 0.6667, 0.1667, 0.2455], ["H", 0.8333, 0.5, 0.2455], ["H", 0.0, 0.8333, 0.2455], ["H", 1.0, 0.3333, 0.2455], ["O", 0.8106, 0.9122, 0.7255], ["O", 0.1437, 0.3756, 0.723], ["Zr", 0.8145, 0.5565, 0.7273], ["N", 0.6776, 0.8561, 0.6129], ["O", 0.6954, 0.6146, 0.7503], ["O", 0.4983, 0.0055, 0.6084], ["Zn", 0.7421, 0.7516, 0.9431], ["Zn", 0.5011, 0.7337, 0.6314], ["Zn", 0.9977, 0.2561, 0.7957], ["O", 0.8362, 0.6699, 0.9624], ["N", 0.4821, 0.6525, 0.7098], ["O", 0.7022, 0.9534, 0.7868], ["N", 0.4189, 0.822, 0.6588], ["Zn", 0.6367, 0.3195, 0.6789], ["Zr", 0.5576, 0.4569, 0.8963], ["O", 0.0139, 0.7916, 0.9079], ["Zr", 0.9538, 0.9424, 0.6933], ["Zn", 0.0443, 0.8218, 0.9447], ["O", 0.3377, 0.9564, 0.8684], ["Zn", 0.5185, 0.9972, 0.6756], ["N", 0.8614, 0.5318, 0.6489], ["N", 0.9649, 0.2825, 0.8974], ["Zn", 0.612, 0.8476, 0.7149], ["O", 0.7574, 0.779, 0.6683], ["N", 0.1262, 0.9557, 0.9714], ["Zn", 0.168, 0.2771, 0.7539], ["N", 0.9469, 0.1264, 0.6709], ["O", 0.5204, 0.3328, 0.8606], ["Zn", 0.6966, 0.5034, 0.6231], ["O", 0.3681, 0.9833, 0.7514], ["Zr", 0.9825, 0.6895, 0.8002], ["O", 0.097, 0.1284, 0.9159], ["O", 0.6713, 0.3327, 0.6067], ["Zr", 0.244, 0.7652, 0.841], ["Zr", 0.3709, 0.0438, 0.7922], ["O", 0.2862, 0.2922, 0.6745], ["Zn", 0.5106, 0.1719, 0.6267], ["N", 0.6594, 0.1869, 0.6568], ["Zn", 0.7855, 0.1311, 0.6831], ["N", 0.6158, 0.1087, 0.9118], ["Zr", 0.5351, 0.1972, 0.9382], ["N", 0.7704, 0.5055, 0.8109], ["Zn", 0.9689, 0.9379, 0.9056], ["O", 0.8319, 0.689, 0.6073], ["Zn", 0.5255, 0.5057, 0.729], ["O", 0.5828, 0.6011, 0.8623], ["Zn", 0.668, 0.0239, 0.6243], ["N", 0.174, 0.3325, 0.6134], ["O", 0.0471, 0.7839, 0.8413], ["Zr", 0.7688, 0.2721, 0.8862], ["Zn", 0.8245, 0.6404, 0.6742], ["O", 0.3488, 0.1947, 0.8075], ["N", 0.6485, 0.4814, 0.6963], ["N", 0.5245, 0.8131, 0.9056], ["O", 0.9959, 0.0126, 0.6088], ["O", 0.5812, 0.1546, 0.7823], ["Zn", 0.5727, 0.5982, 0.6801], ["O", 0.3173, 0.6529, 0.9598], ["Zr", 0.7583, 0.3571, 0.783], ["Zn", 0.9866, 0.5058, 0.6728], ["Zn", 0.171, 0.0023, 0.6269], ["O", 0.5193, 0.4827, 0.6094], ["Zn", 0.7003, 0.6182, 0.7885], ["O", 0.3393, 0.67, 0.8257], ["N", 0.3729, 0.3279, 0.745], ["N", 0.1684, 0.1451, 0.8569], ["Zn", 0.4737, 0.9404, 0.8898], ["O", 0.818, 0.1289, 0.9601], ["Zr", 0.272, 0.2636, 0.9356], ["Zn", 0.3469, 0.6454, 0.678], ["Zn", 0.9776, 0.2132, 0.9353], ["O", 0.672, 0.3335, 0.9653], ["Zn", 0.3262, 0.5712, 0.7328], ["Zn", 0.0627, 0.4958, 0.737], ["Zn", 0.1017, 0.3071, 0.6852], ["Zr", 0.3445, 0.3573, 0.6337], ["O", 0.7011, 0.3312, 0.742], ["N", 0.3415, 0.1772, 0.6158], ["Zn", 0.1704, 0.5019, 0.6253], ["O", 0.9892, 0.5179, 0.9609], ["O", 0.9247, 0.7426, 0.7077], ["Zn", 0.2064, 0.2427, 0.8235], ["Zr", 0.3541, 0.1478, 0.8699], ["Zn", 0.6209, 0.4789, 0.8349], ["Zn", 0.2175, 0.5437, 0.7968], ["Zn", 0.0013, 0.1788, 0.6312], ["Zn", 0.8945, 0.4255, 0.8334], ["Zn", 0.4257, 0.6535, 0.9289], ["O", 0.6298, 0.8697, 0.8437], ["N", 0.843, 0.2661, 0.8069], ["O", 0.15, 0.4933, 0.6665], ["O", 0.0258, 0.9199, 0.6568], ["Zn", 0.9823, 0.6697, 0.8781], ["O", 0.3805, 0.2211, 0.9632], ["Zr", 0.6787, 0.8005, 0.8814], ["N", 0.1993, 0.357, 0.7954], ["O", 0.5123, 0.02, 0.9619], ["O", 0.1276, 0.057, 0.7151], ["N", 0.6355, 0.0323, 0.7109], ["Zn", 0.0581, 0.4714, 0.8838], ["O", 0.8841, 0.8037, 0.79], ["O", 0.0026, 0.4912, 0.6084], ["Zn", 0.0559, 0.195, 0.8795], ["O", 0.6861, 0.1494, 0.8543], ["Zr", 0.648, 0.9725, 0.9372], ["Zr", 0.6496, 0.0344, 0.8198], ["N", 0.2246, 0.6092, 0.759], ["Zr", 0.8406, 0.9301, 0.766], ["O", 0.3284, 0.667, 0.6086], ["N", 0.4029, 0.2234, 0.9081], ["Zr", 0.8435, 0.8465, 0.63], ["O", 0.9986, 0.1161, 0.7692], ["O", 0.1881, 0.848, 0.7925], ["O", 0.4369, 0.5592, 0.6524], ["O", 0.923, 0.5549, 0.7656], ["Zn", 0.3918, 0.3793, 0.7841], ["O", 0.797, 0.93, 0.9195], ["Zr", 0.3154, 0.2142, 0.7091], ["Zn", 0.2643, 0.791, 0.7587], ["O", 0.6243, 0.8028, 0.9634], ["O", 0.6877, 0.3896, 0.9143], ["Zn", 0.0404, 0.9476, 0.8487], ["O", 0.5226, 0.5384, 0.8064], ["N", 0.1511, 0.3254, 0.9591], ["O", 0.4028, 0.4655, 0.9198], ["O", 0.077, 0.5883, 0.8179], ["O", 0.8429, 0.182, 0.6103], ["Zr", 0.5594, 0.1253, 0.7348], ["Zn", 0.0082, 0.6645, 0.6245], ["Zn", 0.1408, 0.4909, 0.9523], ["N", 0.1609, 0.8329, 0.6117], ["N", 0.8786, 0.4721, 0.8706], ["O", 0.4611, 0.1589, 0.7032], ["Zn", 0.8242, 0.3371, 0.6286], ["O", 0.4376, 0.9566, 0.8197], ["O", 0.9389, 0.4846, 0.7102], ["Zn", 0.3201, 0.8365, 0.628], ["Zn", 0.5091, 0.6728, 0.8304], ["Zn", 0.8166, 0.4963, 0.9455], ["O", 0.8822, 0.9165, 0.8694], ["O", 0.1806, 0.6583, 0.8753], ["O", 0.6873, 0.6532, 0.9092]]}, "definitions": "The barrier for holes is the channel's valence edge less the insulator's, and that for electrons is the insulator's conduction edge less the channel's. By our own rule, the glass's valence edge passes over one filled level for every 20 anions, which in oxides usually puts it 0.2 to 0.7 eV under the highest, and with nitrogen can put it further. Its conduction edge passes over up to as many empty levels that are spread over fewer than ten atoms.", "run_times": ["r²SCAN and HSE06 on the channel's crystal (4 atoms): 11 s on 16 vCPUs (Intel Xeon).", "melt, quench and vibrations of the glass with PET-MAD, 6 runs (128 atoms): 3,413 to 4,188 s each on 4 vCPUs (AMD EPYC).", "r²SCAN relaxation of the glass in the DFT code, 6 runs (128 atoms): 223 to 521 s each on 16 vCPUs (AMD EPYC).", "levels of the glass in the DFT code, once with HSE06 and twice with dielectric-dependent PBE0, 6 runs (128 atoms): 466 to 621 s each on 16 vCPUs (AMD EPYC).", "melt and quench of the insulator on the channel with PET-MAD, 10 runs (310 atoms): 1,434 to 2,290 s each on 16 vCPUs (AMD EPYC).", "r²SCAN relaxation of the stack in the DFT code, 10 runs (400 atoms): 517 to 1,335 s each on 16 vCPUs (AMD EPYC, Intel Xeon)."]}